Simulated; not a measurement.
{"formula": "Cu2NiMn3O8", "space_group": "R-3m", "property": "surface energy and band edges", "of": {"face": "(1 0 -1 1)", "termination": "half a plane of Mn, with Cu at 0.59 Å beneath it as cut"}, "method": {"name": "r²SCAN on a slab, with HSE06 for the band edges that are marked so", "program": "dft", "known_error": "Magnets with a gap are untested, and on ten faces of other crystals ionisation energies were on average 0.8 eV too low in r²SCAN and 0.4 eV off in HSE06, and up to 1.7 and 1.1 too low."}, "notes": ["The slab was started in the crystal's magnetic order, and no other was tried at the face.", "The band edges given are the crystal's own.", "The surface stress is rough: in our test on one face of a metal, it went from 0.8 to 1.9 N/m with the mesh and the thickness.", "The moments are sizes, for each element's outermost atoms, however deep those lie. Each is within a sphere whose radius is about 0.4 of its atom's shortest bond, so a change in that bond at the face changes the value by that alone.", "The cut leaves half of one plane on each side, and a face that ends in a whole plane can have very different values.", "The cut breaks 10.2 Mn–O (1.91 to 1.97 Å) and 6.8 Cu–O (1.98 Å) bonds per nm², for the two new faces together.", "In r²SCAN+U (U = 2.4 eV on Ni and 1.7 eV on Mn) the crystal is a metal. Here it's relaxed and cut without the U, which our slabs keep only for closed shells, or for magnets with a clear gap. The slab's d or f electrons may still have settled in other orbitals than the crystal's, which isn't checked directly.", "The slab's atoms weren't shaken in DFT, so any distortion that orders the orbitals at the face may have been missed. In our tests with a U on six faces whose ions have a choice of orbitals, shaking lowered two surface energies, by 12 and 23%.", "The slab is bare and stoichiometric. A learned potential (PET-OMat) chose its cut and starting positions, from which r²SCAN relaxed it, with its middle held. A reconstruction may have been missed.", "The remaining notes are on the crystal's structure and ground state.", "r²SCAN can choose the wrong magnetic order, or give one to a crystal that really has none."], "caution": "Some of these results are doubtful; see the notes after them.", "values": {"surface_energy_J_per_m2": 1.4, "ionisation_energy_eV": 3.97, "electron_affinity_eV": 3.66, "ionisation_energy_hse06_eV": 3.75, "electron_affinity_hse06_eV": 3.05, "work_function_eV": 3.92, "gap_at_face_eV": 0.0, "tensile_surface_stress_averaged_over_directions_N_per_m": -0.9, "outer_atoms_move_out_from_slab_middle_A": {"Mn": -0.09}, "moment_within_spheres_of_topmost_atoms_μB": {"Mn": 3.73, "Ni": 1.6}, "their_moment_within_spheres_in_the_crystal_μB": {"Mn": 2.68, "Ni": 1.57}}, "structure": {"cell": {"a": 5.792, "c": 14.433}, "sites": [["Cu", "6c", 0, 0, 0.3753], ["Ni", "3a", 0, 0, 0], ["Mn", "9d", 0.5, 0, 0.5], ["O", "6c", 0, 0, 0.2384], ["O", "18h", 0.151, 0.849, 0.0941]], "relaxed_in": "r²SCAN", "starting_structure": "a calculated one from the Materials Project", "slab": {"atoms": 140, "thickness_A": 23.7, "surface_cell": {"a": 5.86, "b": 10.07, "gamma": 89.2}}}, "ground_state": {"method": "r²SCAN", "program": "dft", "energy_above_hull_meV_per_atom": 0, "magnetic_order": "ferrimagnetic"}, "notes_on_the_results": {"notes": ["The slab has next to no gap. That may be because its faces have states of their own, but also because its d or f electrons have filled other orbitals than in the crystal, so all its values are doubtful.", "HSE06 was run on a mesh that is coarse for a slab with no gap, so its band edges are less sure.", "HSE06 changes the step in potential across the face by 0.8 eV, far more than usual, so its band edges are less sure.", "The remaining notes are on the crystal's structure and ground state.", "Without a U, the gap in r²SCAN of a compound with moments on an open d shell can be several times too narrow."]}, "run_times": {"this_property": ["The learned potential PET-OMat, first guess at the structure, which DFT may not use (14 atoms): 10 s on 4 vCPUs (AMD EPYC).", "The learned potential PET-OMat, screening and relaxations of candidate slabs, 4 runs: from 2.5 min (at most 187 atoms, 1 face) to 6.3 min (at most 96 atoms, 12 faces) on 16 vCPUs (AMD EPYC), summing to 16 min.", "r²SCAN single point, 28 runs (spin-polarised): from 37 s (28 atoms, 105 k-points) to 16 min (140 atoms, 60 k-points, cell with vacuum) on 16 vCPUs (AMD EPYC), summing to 1.9 h.", "r²SCAN single point, 3 runs (14 atoms, spin-polarised): from 28 s (175 k-points) to 50 s (225 k-points) on 4 vCPUs (AMD EPYC), summing to 1.8 min.", "r²SCAN single point, 2 runs (140 atoms, 49 k-points, spin-polarised, cell with vacuum): 24 to 28 min each on 32 vCPUs.", "r²SCAN relaxation in a fixed cell, 13 runs (spin-polarised, cell with vacuum): from 55 s (42 atoms, 16 k-points, 6 steps) to 15 min (84 atoms, 25 k-points, 10 steps) on 16 vCPUs (AMD EPYC), summing to 65 min.", "r²SCAN relaxation in a fixed cell (140 atoms, 25 k-points, spin-polarised, cell with vacuum, 7 steps): 13 min on 32 vCPUs (AMD EPYC).", "r²SCAN single point with band energies, 4 runs (spin-polarised, cell with vacuum): from 5.5 min (140 atoms, 15 k-points, bands at 18 k-points) to 20 min (140 atoms, 60 k-points, bands at 22 k-points) on 16 vCPUs (AMD EPYC), summing to 41 min.", "r²SCAN single point with band energies, 2 runs (14 atoms, bands at 1 k-point, spin-polarised): 10 s (4×4×4 k-mesh) and 14 s (5×5×5 k-mesh) on 4 vCPUs (AMD EPYC).", "r²SCAN single point with band energies (140 atoms, 49 k-points, bands at 20 k-points, spin-polarised, cell with vacuum): 27 min on 32 vCPUs (Intel Xeon).", "HSE06 single point with band energies, 2 runs (14 atoms, 4×4×4 k-mesh, bands at 3 k-points, spin-polarised): 38 to 46 s each on 16 vCPUs (AMD EPYC).", "PBEsol+U single point, 6 runs (14 atoms, 16 k-points, spin-polarised): 4 to 8 s each on 4 vCPUs (Intel Xeon), summing to 33 s.", "PBEsol+U search for the lowest filling of the orbitals (14 atoms, 16 k-points, spin-polarised, light settings): 8 s on 4 vCPUs (Intel Xeon Platinum 8488C).", "HSE06 single point, 4 runs (spin-polarised, cell with vacuum): from 9.2 min (42 atoms, 16 k-points) to 17 min (84 atoms, 8 k-points) on 16 vCPUs (AMD EPYC), summing to 47 min.", "HSE06 single point (84 atoms, 9 k-points, spin-polarised, cell with vacuum): 9.6 min on 32 vCPUs (AMD EPYC).", "Together these used 130 vCPU-hours.", "These runs were for 6 cuts of its faces together."]}}